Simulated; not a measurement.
{"material": "amorphous Si₀.₈Ta₀.₂O₂.₁ on InAs", "family": "amorphous insulators on silicon, germanium and other cubic channels", "design": {"channel": "InAs", "host": "Si", "guest": "Ta", "share": 0.2, "nitrogen": 0}, "what": "one cell of amorphous Si₀.₈Ta₀.₂O₂.₁", "formula": "Ta8O84Si32", "method": "Quenched from the melt with the learned potential PET-MAD, which also gave the vibrations, and relaxed with its cell in r²SCAN (our DFT code). The gap with vibrations is from one snapshot, so its difference from the gap at rest is noisy. A gap is at Γ. It passes over one filled level for every 20 anions, and up to as many empty ones that are spread over fewer than ten atoms. The optical permittivity is from r²SCAN in VASP.", "check_against_measurements": {"summary": "This method failed its check, against internal photoemission from one group on 12 channels and photoemission from seven groups on silicon. Between channels, a change in the insulator's conduction edge over the channel's valence edge was 0.68 eV off (root mean square), where 0.5 was allowed and predicting no change gives 0.70. A change of insulator was 0.69 eV off for electrons, against 0.64, and 0.87 for holes, against 0.92. Without silica, both were about twice as far off as predicting no change. Against internal photoemission, the conduction edges of insulators other than silica lay 0.5 eV too low on silicon, on average, and 0.5 eV too high on germanium. Barriers for holes were 0.7 eV too high on average, and Al₂O₃'s and HfO₂'s on silicon 0.9 to 2.3 eV too high. Nine of the alloy channels weren't compared, SiGe among them. The channel's gap, which the barrier for electrons subtracts, is unchecked, as are the density, the permittivity and the bonds.", "properties": {}}, "caveats": ["By our own rule, a cell is partly crystallised if its cations' strongest Bragg peak is over half a perfect crystal's. Glassy ones have 0.15 to 0.4 of it, and some lie between.", "The hybrid's gaps of these glasses can miss those of real films by about 2 eV either way. Silica's is 9.9 eV against a measured 8.9 (Afanas'ev and Stesmans, 2000)."], "quench_ps": 13.8, "partly_crystallised": false, "density_g_cm3": 3.163, "optical_permittivity_zz": 2.42, "gap_ev": {"r2scan": 4.84, "hse06": 6.039, "dielectric_dependent_pbe0": 8.483, "dielectric_dependent_pbe0_with_vibrations": 8.444}, "cations": {"Si": {"anions_around": 4.031, "median_bond_angstrom": 1.623}, "Ta": {"anions_around": 5.125, "median_bond_angstrom": 1.93}}, "largest_force_left_ev_angstrom": 0.044, "structure_from_learned_potential": {"lattice_angstrom": [[12.418, 0.0, 0.0], [0.0, 12.418, 0.0], [0.0, 0.0, 12.418]], "sites_fractional": [["Si", 0.7767, 0.6407, 0.5331], ["Si", 0.5417, 0.7295, 0.1963], ["O", 0.4582, 0.5606, 0.6059], ["Si", 0.6989, 0.3258, 0.9286], ["O", 0.8366, 0.6476, 0.4185], ["O", 0.8136, 0.3189, 0.8739], ["O", 0.8417, 0.5407, 0.5851], ["Ta", 0.5, 0.4369, 0.9309], ["Ta", 0.7277, 0.7411, 0.7615], ["O", 0.0251, 0.5103, 0.4448], ["Si", 0.2242, 0.3878, 0.2293], ["O", 0.4553, 0.3034, 0.9769], ["Si", 0.4449, 0.1694, 0.9775], ["O", 0.6481, 0.4444, 0.964], ["O", 0.6985, 0.2553, 0.0369], ["O", 0.4114, 0.875, 0.3513], ["Si", 0.5147, 0.8152, 0.4085], ["O", 0.2946, 0.9796, 0.796], ["O", 0.1163, 0.6677, 0.9143], ["Ta", 0.9695, 0.4776, 0.1406], ["O", 0.197, 0.6256, 0.457], ["O", 0.9444, 0.4552, 0.7487], ["O", 0.8884, 0.2152, 0.697], ["O", 0.0532, 0.5904, 0.094], ["O", 0.4494, 0.6358, 0.1925], ["Ta", 0.126, 0.6801, 0.7644], ["O", 0.3773, 0.0495, 0.232], ["O", 0.006, 0.7202, 0.7047], ["Si", 0.2181, 0.7676, 0.1533], ["O", 0.307, 0.4672, 0.1629], ["O", 0.9927, 0.1584, 0.325], ["Si", 0.0268, 0.9623, 0.9056], ["Si", 0.9493, 0.5942, 0.3786], ["O", 0.1608, 0.8372, 0.4569], ["O", 0.9003, 0.1669, 0.5064], ["Si", 0.1473, 0.727, 0.3907], ["O", 0.3369, 0.3787, 0.6693], ["O", 0.7079, 0.719, 0.9184], ["Si", 0.2984, 0.1427, 0.176], ["Si", 0.1566, 0.5, 0.4476], ["O", 0.2886, 0.8766, 0.1599], ["O", 0.8171, 0.8134, 0.132], ["O", 0.4161, 0.0712, 0.6476], ["Si", 0.8631, 0.931, 0.1044], ["O", 0.7016, 0.2298, 0.6339], ["Si", 0.4443, 0.445, 0.6678], ["O", 0.5438, 0.3664, 0.6362], ["Ta", 0.2152, 0.2892, 0.6077], ["O", 0.1057, 0.7896, 0.09], ["O", 0.8038, 0.1694, 0.2083], ["O", 0.1062, 0.0487, 0.9614], ["O", 0.6055, 0.9086, 0.4323], ["O", 0.4686, 0.4822, 0.7947], ["Si", 0.9235, 0.1172, 0.2239], ["O", 0.0844, 0.414, 0.8988], ["Si", 0.8337, 0.5046, 0.7089], ["O", 0.9169, 0.5181, 0.2766], ["O", 0.5887, 0.707, 0.7059], ["O", 0.1487, 0.9465, 0.6434], ["Si", 0.5435, 0.6577, 0.5891], ["Si", 0.3689, 0.0998, 0.5281], ["Si", 0.3448, 0.0945, 0.7563], ["O", 0.1132, 0.8792, 0.8493], ["Si", 0.8729, 0.2125, 0.8239], ["O", 0.4224, 0.1325, 0.8559], ["Ta", 0.7797, 0.6889, 0.0477], ["Si", 0.0454, 0.6971, 0.0176], ["O", 0.7566, 0.0053, 0.0682], ["O", 0.6425, 0.6909, 0.1257], ["O", 0.4942, 0.8521, 0.1659], ["O", 0.6482, 0.615, 0.5228], ["O", 0.7814, 0.7438, 0.6146], ["O", 0.2791, 0.2645, 0.2271], ["O", 0.1008, 0.4013, 0.1856], ["O", 0.2092, 0.7305, 0.2765], ["O", 0.8035, 0.61, 0.7798], ["O", 0.1047, 0.3223, 0.7113], ["O", 0.7293, 0.4282, 0.7142], ["O", 0.2413, 0.7776, 0.7282], ["O", 0.4866, 0.7534, 0.5192], ["O", 0.1359, 0.2494, 0.0229], ["Si", 0.0703, 0.4302, 0.7691], ["O", 0.5715, 0.7354, 0.3234], ["O", 0.2797, 0.0111, 0.4908], ["Ta", 0.609, 0.0561, 0.4019], ["Ta", 0.6831, 0.125, 0.1183], ["O", 0.0625, 0.0237, 0.4682], ["O", 0.2165, 0.4411, 0.3471], ["O", 0.9533, 0.9909, 0.802], ["O", 0.6131, 0.2998, 0.8279], ["O", 0.19, 0.4274, 0.5454], ["O", 0.9447, 0.929, 0.0026], ["O", 0.4757, 0.0975, 0.4502], ["O", 0.3433, 0.1529, 0.0546], ["O", 0.9855, 0.2187, 0.8876], ["O", 0.2759, 0.6701, 0.087], ["O", 0.7148, 0.1126, 0.4795], ["O", 0.5486, 0.1148, 0.0355], ["O", 0.7958, 0.1068, 0.851], ["O", 0.1802, 0.09, 0.1613], ["Si", 0.1628, 0.9553, 0.5138], ["Si", 0.3932, 0.917, 0.2265], ["O", 0.0236, 0.6997, 0.3565], ["O", 0.3227, 0.2184, 0.5168], ["O", 0.9466, 0.3592, 0.0468], ["O", 0.9072, 0.9853, 0.2153], ["Si", 0.8095, 0.1566, 0.6002], ["O", 0.7632, 0.8882, 0.7932], ["Si", 0.3601, 0.5769, 0.119], ["Si", 0.0374, 0.3116, 0.9635], ["Si", 0.0177, 0.1471, 0.4558], ["Si", 0.1036, 0.1289, 0.0633], ["O", 0.8357, 0.5521, 0.0833], ["O", 0.2541, 0.1785, 0.7207], ["O", 0.9232, 0.7167, 0.9836], ["O", 0.1435, 0.5327, 0.7333], ["O", 0.6129, 0.0894, 0.2522], ["Si", 0.2023, 0.9007, 0.7523], ["O", 0.9839, 0.1421, 0.1112], ["O", 0.4259, 0.5378, 0.0104], ["O", 0.108, 0.2242, 0.5083], ["Si", 0.8258, 0.0019, 0.7734], ["Si", 0.6499, 0.3271, 0.6986], ["O", 0.8015, 0.0337, 0.6501]]}, "structure_after_r2scan": {"lattice_angstrom": [[12.416, 0.181, -0.26], [0.181, 12.312, -0.253], [-0.26, -0.253, 12.686]], "sites_fractional": [["Si", 0.7843, 0.6188, 0.5325], ["Si", 0.5516, 0.7274, 0.1905], ["O", 0.4682, 0.5665, 0.6093], ["Si", 0.6921, 0.3214, 0.9302], ["O", 0.8394, 0.6254, 0.4209], ["O", 0.806, 0.3232, 0.8793], ["O", 0.846, 0.5162, 0.587], ["Ta", 0.4901, 0.4321, 0.9256], ["Ta", 0.7584, 0.7409, 0.7543], ["O", 0.0318, 0.5018, 0.4345], ["Si", 0.2349, 0.391, 0.2294], ["O", 0.4458, 0.2972, 0.9639], ["Si", 0.44, 0.1636, 0.9759], ["O", 0.6356, 0.4392, 0.9704], ["O", 0.6964, 0.2503, 0.0333], ["O", 0.4272, 0.8767, 0.3514], ["Si", 0.5333, 0.8119, 0.4044], ["O", 0.2873, 0.969, 0.7825], ["O", 0.1233, 0.6814, 0.925], ["Ta", 0.9765, 0.4803, 0.134], ["O", 0.197, 0.6243, 0.4582], ["O", 0.9309, 0.4281, 0.7572], ["O", 0.8765, 0.2232, 0.6939], ["O", 0.0644, 0.5897, 0.0954], ["O", 0.4646, 0.6304, 0.1835], ["Ta", 0.0799, 0.7035, 0.7849], ["O", 0.3873, 0.0506, 0.2308], ["O", 0.9401, 0.7462, 0.7687], ["Si", 0.2189, 0.7689, 0.1686], ["O", 0.3161, 0.4702, 0.1709], ["O", 0.9891, 0.1712, 0.3306], ["Si", 0.0206, 0.9675, 0.9075], ["Si", 0.952, 0.5853, 0.3725], ["O", 0.1529, 0.8365, 0.4611], ["O", 0.8978, 0.1713, 0.5095], ["Si", 0.1437, 0.7244, 0.3934], ["O", 0.3345, 0.3935, 0.6746], ["O", 0.7276, 0.7296, 0.91], ["Si", 0.3074, 0.1436, 0.1738], ["Si", 0.1633, 0.4969, 0.4448], ["O", 0.2879, 0.8771, 0.1778], ["O", 0.8232, 0.8209, 0.1293], ["O", 0.4158, 0.0599, 0.6513], ["Si", 0.8666, 0.9367, 0.1005], ["O", 0.6864, 0.2116, 0.6361], ["Si", 0.4447, 0.4541, 0.6693], ["O", 0.532, 0.3596, 0.6359], ["Ta", 0.2194, 0.2939, 0.6119], ["O", 0.1052, 0.7948, 0.1056], ["O", 0.8048, 0.1776, 0.2075], ["O", 0.1014, 0.049, 0.9696], ["O", 0.6227, 0.907, 0.4265], ["O", 0.4734, 0.49, 0.7949], ["Si", 0.9276, 0.1285, 0.2239], ["O", 0.0854, 0.4191, 0.9005], ["Si", 0.825, 0.4844, 0.7065], ["O", 0.9199, 0.5141, 0.2661], ["O", 0.6131, 0.7129, 0.6964], ["O", 0.1331, 0.9559, 0.6386], ["Si", 0.5586, 0.6566, 0.5876], ["Si", 0.3703, 0.0922, 0.5336], ["Si", 0.342, 0.0843, 0.7542], ["O", 0.1072, 0.8827, 0.846], ["Si", 0.8676, 0.2211, 0.8184], ["O", 0.4178, 0.1125, 0.8592], ["Ta", 0.7852, 0.6952, 0.0412], ["Si", 0.0525, 0.6993, 0.0291], ["O", 0.7559, 0.0097, 0.0679], ["O", 0.6494, 0.6957, 0.1155], ["O", 0.4959, 0.8491, 0.1655], ["O", 0.6555, 0.5976, 0.5213], ["O", 0.7991, 0.7269, 0.6079], ["O", 0.2938, 0.2677, 0.2255], ["O", 0.1116, 0.4035, 0.1823], ["O", 0.2076, 0.7292, 0.2858], ["O", 0.7956, 0.5916, 0.7761], ["O", 0.1166, 0.3385, 0.714], ["O", 0.7205, 0.4126, 0.7048], ["O", 0.1933, 0.7701, 0.7128], ["O", 0.5066, 0.7508, 0.5101], ["O", 0.1378, 0.2496, 0.0188], ["Si", 0.0588, 0.4359, 0.7747], ["O", 0.5864, 0.732, 0.3156], ["O", 0.2752, 0.0076, 0.4965], ["Ta", 0.6083, 0.0551, 0.4002], ["Ta", 0.6809, 0.1286, 0.1224], ["O", 0.0591, 0.0286, 0.4604], ["O", 0.2284, 0.4389, 0.3487], ["O", 0.9519, 0.9988, 0.8029], ["O", 0.6069, 0.2967, 0.8257], ["O", 0.1937, 0.4272, 0.5426], ["O", 0.9401, 0.9323, 0.997], ["O", 0.4749, 0.0854, 0.4577], ["O", 0.3435, 0.1491, 0.0534], ["O", 0.9858, 0.2248, 0.8768], ["O", 0.277, 0.6716, 0.0999], ["O", 0.7166, 0.1131, 0.476], ["O", 0.5462, 0.1152, 0.038], ["O", 0.7924, 0.1158, 0.8399], ["O", 0.1872, 0.0967, 0.1616], ["Si", 0.1565, 0.9588, 0.513], ["Si", 0.4007, 0.9165, 0.2305], ["O", 0.0199, 0.6944, 0.3569], ["O", 0.326, 0.2149, 0.527], ["O", 0.9517, 0.3612, 0.0396], ["O", 0.9194, 0.9954, 0.2065], ["Si", 0.8044, 0.1544, 0.5954], ["O", 0.7634, 0.8964, 0.7835], ["Si", 0.3642, 0.5749, 0.1204], ["Si", 0.0408, 0.3145, 0.9571], ["Si", 0.0135, 0.1544, 0.4586], ["Si", 0.1048, 0.136, 0.0682], ["O", 0.8451, 0.5562, 0.0741], ["O", 0.2572, 0.1784, 0.7207], ["O", 0.9311, 0.7178, 0.9906], ["O", 0.0917, 0.5566, 0.7409], ["O", 0.6179, 0.091, 0.2552], ["Si", 0.185, 0.9006, 0.7424], ["O", 0.9896, 0.1587, 0.1195], ["O", 0.4121, 0.5309, 0.0072], ["O", 0.1062, 0.2274, 0.5167], ["Si", 0.8246, 0.0071, 0.7657], ["Si", 0.6383, 0.3153, 0.698], ["O", 0.8103, 0.0315, 0.6422]]}, "run_times": ["r²SCAN and HSE06 on the channel's crystal in our DFT code (8 atoms): 52 s on 16 vCPUs (AMD EPYC).", "melt, quench and vibrations of the glass with PET-MAD, 6 runs (124 atoms): 1,035 to 2,204 s each on 4 vCPUs (AMD EPYC, Intel Xeon).", "r²SCAN relaxation of the glass in our DFT code, 6 runs (124 atoms): 179 to 843 s each on 16 vCPUs (AMD EPYC).", "levels of the glass in our DFT code, once with HSE06 and twice with dielectric-dependent PBE0, 6 runs (124 atoms): 319 to 1,192 s each on 16 vCPUs (AMD EPYC, Intel Xeon).", "melt and quench of the insulator on the channel with PET-MAD, 10 runs (255 atoms): 1,071 to 1,576 s each on 16 vCPUs (AMD EPYC).", "r²SCAN relaxation of the stack in our DFT code, 10 runs (255 atoms): 406 to 662 s each on 16 vCPUs (AMD EPYC, Intel Xeon)."]}